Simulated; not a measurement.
{"formula": "La2YAlN", "space_group": "P4/mmm", "property": "relaxed structure and formation energy", "method": {"name": "r²SCAN+rVV10", "program": "dft"}, "notes": ["A learned potential took the relaxation's first steps, and DFT finished it. No distortion of lower symmetry was looked for, except any that an order of spins or orbitals brings, so the crystal may be unstable against one.", "The hull is built from a list of measured and predicted phases of these elements, in the same method. Most of those were relaxed by a learned potential and then loosely by DFT, which in a few left the potential's cell as it was.", "In our tests the cohesive energies of 22 transition metals missed by 0.4 eV per atom on average, and a compound carries its elements' errors in proportion.", "The states at the Fermi level are averaged over about 0.1 eV.", "Our list of phases has no other structure of this formula, so none was compared."], "values": {"formation_energy_eV_per_atom": -0.93, "energy_above_hull_meV_per_atom": 84, "cohesive_energy_eV_per_atom": 5.2, "band_gap_eV": 0.0, "states_at_fermi_level_per_eV_per_atom": 0.44, "unenhanced_sommerfeld_coefficient_mJ_per_K2_per_mol_of_atoms": 1.04, "density_g_per_cm3": 5.47, "volume_Å3_per_atom": 24.77, "magnetic_order": "none", "dimensions_of_bonding": 3, "is_polar": false, "nearest_neighbours_Å": {"Y–N": 2.4, "La–N": 2.54, "La–Al": 3.49}, "neighbours": {"La": "2 N at 2.54 Å (180° apart), 4 Y at 3.49 Å, 4 Al at 3.49 Å and 4 La at 3.59 Å", "Y": "2 N at 2.40 Å (180° apart), 8 La at 3.49 Å and 4 Al at 3.59 Å", "Al": "8 La at 3.49 Å and 4 Y at 3.59 Å [cuboctahedron]", "N": "2 Y at 2.40 Å and 4 La at 2.54 Å [NY₂La₄ octahedron]"}, "lowest_mixture_of_other_formulas": [{"formula": "La3Al", "space_group": "P6_3/mmc", "share_of_atoms": 0.4, "formation_energy_eV_per_atom": -0.265, "structure_is_from": "the Materials Project"}, {"formula": "YN", "space_group": "Fm-3m", "share_of_atoms": 0.4, "formation_energy_eV_per_atom": -2.035, "structure_is_from": "the Materials Project"}, {"formula": "LaAl", "space_group": "Cmcm", "share_of_atoms": 0.2, "formation_energy_eV_per_atom": -0.467, "structure_is_from": "the Materials Project"}], "energy_above_that_mixture_meV_per_atom": 84}, "structure": {"cell": {"a": 5.084, "c": 4.792}, "sites": [["La", "2e", 0, 0.5, 0.5], ["Y", "1a", 0, 0, 0], ["Al", "1c", 0.5, 0.5, 0], ["N", "1b", 0, 0, 0.5]], "relaxed_in": "r²SCAN+rVV10", "before_relaxation": {"source": "a calculated one from the Alexandria database", "space_group": "P4/mmm", "cell": {"a": 5.094, "c": 4.821}, "sites": [["La", "2e", 0, 0.5, 0.5], ["Y", "1a", 0, 0, 0], ["Al", "1c", 0.5, 0.5, 0], ["N", "1b", 0, 0, 0.5]]}}, "notes_on_the_results": {"notes": ["The formation energy is relative to double hcp La, hcp Y (ferromagnetic in r²SCAN+rVV10, unlike the real metal; the moments lower that metal by about 40 meV per Y atom), fcc Al and N₂ molecules.", "No lower state came from starting with parallel spins."], "on_the_method": {"known_error": "On compounds with a large volume per atom in our tests, it missed measured formation enthalpies by 0.06 eV per atom and volumes by 1.7% on average. Its competing phases and elements may have used any of our builds. Put on one zero, their energies agreed within 0.13 meV per atom in nine of ten, but about one magnetic run in fifty ended in another state."}}, "run_times": {"relaxation_and_ground_state": ["The learned potential PET-MAD, first guess at the structure, which DFT may not use (5 atoms): 10 s on 4 vCPUs (Intel Xeon).", "r²SCAN+rVV10 single point, 5 runs (5 atoms): from 8 s (250 k-points, light settings) to 12 s (686 k-points) on 4 vCPUs, summing to 52 s.", "r²SCAN+rVV10 relaxation (5 atoms, 288 k-points, 4 steps): 14 s on 4 vCPUs (Intel Xeon).", "r²SCAN+rVV10 single point with band energies (5 atoms, 360 k-points, bands at 183 k-points): 21 s on 4 vCPUs (AMD EPYC).", "Together these used 6.5 vCPU-minutes."]}}